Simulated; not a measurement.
{"material": "amorphous Pd₄₀Cu₃₀P₂₀Ni₁₀", "nominal_atomic_percent": {"Cu": 30.0, "Ni": 10.0, "P": 20.0, "Pd": 40.0}, "how_its_cells_were_made": "The learned potential PET-MAD-S 1.6 cooled 6 melts of about 100 atoms (starting temperature 1500 to 1600 K) at 16 to 18 K/ps, with its pressure corrected to DFT's, to 45% of their starting temperature, and then to 300 K in a few ps. VASP, in r²SCAN at one k-point, without spin, then relaxed each glass's atoms and volume at 0 K. So fast a quench leaves more disorder than a real glass has, and the composition may really crystallise or unmix.", "cell": "Number 5 of 6. One cell's values scatter about the glass's.", "atoms_in_the_cell": {"Cu": 30, "Ni": 10, "P": 20, "Pd": 40}, "structure": {"method": "A learned potential's quench, relaxed in r²SCAN by VASP.", "cubic_cell_side_angstrom": 11.023, "positions_angstrom": {"Cu": [[0.07, 9.48, 1.78], [10.07, 6.6, 2.35], [5.11, 1.72, 5.15], [7.23, 5.45, 4.87], [1.22, 10.95, 0.1], [3.06, 3.36, 9.23], [8.93, 8.63, 1.22], [9.21, 9.92, 5.68], [5.19, 4.11, 5.96], [9.85, 9.51, 9.95], [3.86, 8.02, 6.78], [8.41, 10.87, 0.44], [9.79, 4.14, 8.69], [5.47, 5.3, 1.11], [3.3, 3.09, 4.24], [8.25, 7.81, 3.62], [5.51, 3.74, 8.4], [2.27, 5.5, 10.39], [5.02, 7.36, 9.04], [1.8, 9.32, 6.18], [8.68, 10.25, 3.08], [6.98, 1.22, 3.66], [0.8, 5.12, 1.26], [3.62, 2.65, 6.98], [0.22, 0.25, 6.04], [0.51, 3.49, 10.36], [5.71, 6.38, 6.74], [2.18, 4.27, 6.05], [3.63, 1.08, 10.5], [9.35, 1.37, 4.44]], "Ni": [[1.1, 4.7, 8.26], [6.81, 5.65, 9.92], [9.07, 6.7, 9.16], [6.0, 7.73, 4.82], [1.97, 9.75, 3.7], [7.32, 2.89, 5.54], [9.45, 4.13, 5.12], [4.93, 10.13, 5.17], [1.25, 2.19, 7.54], [10.24, 5.76, 6.82]], "P": [[4.55, 5.28, 10.06], [3.8, 11.02, 3.54], [9.46, 2.56, 0.34], [8.27, 6.73, 0.26], [7.07, 9.57, 4.67], [1.8, 8.71, 0.21], [1.56, 3.53, 2.74], [5.51, 6.2, 3.28], [0.2, 6.6, 8.65], [3.82, 10.28, 7.17], [1.67, 1.67, 9.65], [8.03, 3.3, 3.55], [5.45, 9.36, 0.39], [7.17, 7.1, 8.25], [9.99, 10.71, 7.89], [9.63, 6.27, 4.72], [10.96, 3.7, 6.68], [2.17, 7.66, 4.45], [0.02, 10.82, 3.75], [7.06, 2.29, 7.6]], "Pd": [[9.42, 1.94, 7.05], [0.69, 2.55, 4.8], [3.63, 5.45, 7.88], [7.89, 0.15, 8.8], [8.28, 7.48, 6.28], [7.17, 0.36, 6.1], [6.06, 0.46, 10.89], [1.55, 10.68, 8.35], [10.17, 3.56, 2.58], [1.58, 7.42, 2.16], [7.68, 4.77, 7.38], [0.82, 5.49, 4.07], [2.76, 0.68, 5.62], [6.5, 7.63, 1.59], [5.19, 0.98, 8.17], [10.23, 0.9, 1.78], [7.45, 2.31, 1.43], [9.5, 4.82, 0.08], [7.26, 8.68, 10.07], [5.97, 10.17, 2.61], [10.61, 8.54, 7.5], [6.18, 9.1, 7.38], [4.15, 9.76, 9.46], [4.1, 8.17, 3.2], [2.6, 3.04, 0.74], [1.83, 1.13, 2.69], [10.83, 8.3, 4.4], [7.79, 2.89, 9.72], [5.69, 3.82, 3.42], [3.8, 6.0, 4.97], [4.62, 1.62, 2.16], [2.11, 7.91, 9.07], [3.27, 5.14, 2.42], [10.37, 1.12, 9.78], [3.4, 10.13, 1.27], [5.24, 3.15, 10.87], [1.58, 6.78, 6.51], [10.95, 7.31, 10.92], [7.79, 5.29, 2.27], [3.87, 7.44, 0.36]]}}, "density": {"method": "The volume that VASP's r²SCAN gave after the learned potential's quench.", "known_error": "Against 31 measured amorphous metals it was 3% high on average, and its root-mean-square error in a change was 9%.", "g_per_cm3": 9.14}, "resistivity": {"method": "Calculated by the Kubo–Greenwood formula, in r²SCAN without spin, by our plane-wave PAW DFT code, at 500 eV on a shifted 3×3×3 mesh. The formula's delta function is broadened to a half-width of 0.1 eV at 1/e of its height. The conductivity is averaged over the axes. The structure is VASP's relaxed one, with no thermal motion, so the temperature enters only by the Fermi function. Spin–orbit coupling, localisation beyond the cell, and a real sample's impurities, voids and surfaces are left out.", "known_error": "It narrowly missed our bar on 93 measured amorphous metals with under 40% of Mn, Fe and Co. It was about 10% low on average, and the root-mean-square error of the logarithm was 26% (32% among films), against 53% for one constant. By a split made afterwards, the 71 that are based on transition metals give 21% against 28%, with 83% of clearly different pairs in the right order, where our bar is 85%. All ten that measure over 300 µΩ cm came out at 0.4 to 0.7 of that. Only one of the 93 held nitrogen, and none was a boride or phosphide of an early transition metal.", "cautions": ["Some of these results are doubtful; see the notes after them."], "at_300_k_microohm_cm": 146.0, "at_other_broadenings_microohm_cm": {"0.05 eV": 179.0, "0.2 eV": 147.0, "0.4 eV": 157.0}, "notes_on_the_results": {"cautions": ["In this cell, the program found no broadening at which the conductivity is level at 300 K.", "Halving or doubling the broadening changes it by over a fifth, so it isn't converged.", "Among the checked alloys that were calculated at 100 to 200 µΩ cm, one constant did as well as this method (22%), so a small difference from another such alloy may not be real."]}}, "density_of_states": {"method": "Our sums over the same levels, in r²SCAN without spin, by our plane-wave PAW DFT code, each broadened by exp(−x²/s²) with s = 0.15 eV, and counting both spins.", "known_error": "It wasn't checked against measurements. A measured Sommerfeld coefficient is larger than the bare one, by the electrons' coupling to vibrations and spins.", "at_the_fermi_level_per_ev_and_atom": 0.38}, "run_times": ["r²SCAN ground state and Kubo–Greenwood sums in our DFT code (100 atoms): 223 s on 16 vCPUs (AMD EPYC)."]}